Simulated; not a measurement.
{"material": "amorphous SiO₂/largely crystalline HfO₂ with an oxide layer of 50% Ra and 50% Th", "family": "dipole layers between amorphous silica and largely crystalline hafnia", "design": {"dopant": "Ra", "codopant": "Th", "share": 50}, "added_cations_1e14_per_cm2": {"Ra": 3.63, "Th": 3.63}, "method": "Learned potentials made this structure. NEP89 quenched the two films, and PET-MAD relaxed them, and then, with every mass set to 25 u, melted the middle of the stack at 5000 K, held it at 3200 K for 4.5 ps, cooled it to 1400 K in 9 ps and then to 100 K, and relaxed it. r²SCAN at 500 eV (PAW, Γ point, dipole correction) then relaxed it for up to 12 steps, towards 0.12 eV/Å. Atoms tagged 0 stayed where the potentials put them, and those tagged 2 moved as one body. The undoped stacks' and crystalline oxides' values were calculated beforehand in the DFT code, with the same PAW files. A threshold shift is the vacuum step of a blank, which is the same stack with a layer of HfO₂, less this stack's.", "check_against_measurements": "This method missed its check: for six elements, differences between mean shifts were 0.32 V off, where 0.25 was allowed and predicting no change gives 0.44. That supports a large change's direction, and not its size. The other quantities are unchecked. No measured shift was compared for Ra. No measured shift was compared for Th.", "limits": "There is no silicon channel, gate metal or fixed charge, and the layer was put at the interface by hand. The potentials have no explicit long-range electrostatics. PET-MAD's energies favour large dipoles more than r²SCAN's do, so it probably exaggerates differences between layers. The slab's free faces can set its gap. The melt's height is fixed by an assumed volume for each oxide, which the added thickness mostly repeats.", "note": "This is one small glass. Its step scatters from glass to glass by 0.6 to 1.2 V, depending on the layer, so only the mean of many is a prediction. A state's shares are as the DFT code divides it among the atoms, and another division would give other shares.", "zero_of_the_shifts": "The blank only adds HfO₂ to HfO₂, which should shift nothing, yet its vacuum step lies 0.26 ± 0.05 V from that of the stack with no layer, for an unknown cause. So the zero of these shifts is unsure by about that much, and those from the blank were mostly more negative than the measured ones.", "threshold_shift_of_all_cells_V": {"mean": -0.759, "standard_error": 0.076, "cells": 128, "mean_from_the_stack_with_no_layer": -0.494}, "r2SCAN": {"vacuum_step_hafnia_less_silica_eV": -1.333, "slab_gap_eV": 3.8, "highest_filled_state_shares": {"O": 0.83, "Si": 0.0, "Hf": 0.01, "Th": 0.12, "Ra": 0.03}, "lowest_empty_state_shares": {"O": 0.39, "Si": 0.0, "Hf": 0.6, "Th": 0.0, "Ra": 0.0}, "threshold_shift_V": -0.311, "largest_force_left_eV_per_angstrom": 0.209, "dopants": {"Ra": {"effective_coordination_number": 6.36, "oxygen_bond_angstrom": 2.878, "share_of_its_oxygens_on_Si": 0.56, "share_of_its_oxygens_on_Hf": 0.44}, "Th": {"effective_coordination_number": 5.89, "oxygen_bond_angstrom": 2.364, "share_of_its_oxygens_on_Si": 0.61, "share_of_its_oxygens_on_Hf": 0.39}}, "Si_O_Si_bridges": 39, "oxygens_on_one_Si": 18, "O_O_bonds": 0}, "structure_from_the_learned_potentials": {"cell_angstrom": [10.5, 10.5, 30.0], "elements": "O O O O O O Si Si Si O O O Si O Si Si Si Si O O O O O Si O O O Si O O Si O O O Si O O O Si O O Si O O O O O Si Si O Si O O O O O Si O O Si O Si O Si Si Si O O Si O O O O Hf Hf O Hf Hf O O Hf O O O Hf O O O O O O O Hf O Hf O O O O O Hf Hf O O O Hf Hf Hf O Hf O Hf O O O Hf O Hf O O O O O Hf O O O O O Hf O O Hf O Hf O O O Hf O O Hf Hf O Th O O O O O O O Th O Th Ra O Ra O O O Ra Th Ra", "tags": "11001100000011010001100001110101101101101100000100001011100001010101011112222112122221212122212121222122211211112112121221211112221211111111221211111111111111111111", "positions_angstrom": [[10.006, 6.355, 12.486], [1.802, 2.332, 16.921], [2.245, 6.961, 5.985], [9.739, 0.756, 5.198], [0.205, 1.447, 10.886], [6.58, 10.105, 10.357], [4.377, 3.445, 6.766], [8.325, 4.834, 6.547], [2.793, 5.748, 6.913], [3.972, 4.904, 6.134], [1.731, 2.239, 8.836], [9.006, 8.667, 5.526], [5.343, 8.32, 14.876], [5.261, 9.154, 16.298], [6.05, 4.673, 8.774], [7.742, 0.288, 11.257], [5.438, 9.182, 6.602], [8.047, 7.608, 6.323], [8.058, 1.578, 6.969], [2.627, 2.526, 11.168], [3.901, 7.776, 10.59], [2.16, 9.079, 7.736], [0.265, 2.458, 6.775], [9.608, 6.411, 8.558], [4.755, 3.789, 8.326], [6.671, 4.017, 10.12], [7.763, 8.667, 17.065], [0.406, 10.322, 11.208], [3.973, 8.956, 5.927], [8.604, 4.235, 11.882], [6.451, 1.424, 6.847], [7.821, 1.856, 10.935], [9.501, 8.926, 15.237], [10.213, 9.863, 7.405], [9.829, 5.17, 11.367], [0.506, 4.111, 10.778], [1.187, 9.284, 5.328], [5.692, 6.211, 9.24], [8.527, 9.846, 16.226], [9.506, 5.06, 7.659], [9.331, 6.043, 10.076], [3.287, 2.91, 16.878], [5.422, 9.258, 8.246], [1.712, 4.614, 7.385], [3.032, 2.526, 6.652], [6.487, 8.022, 6.196], [5.645, 2.652, 6.135], [4.342, 7.037, 9.33], [9.346, 2.083, 6.109], [3.34, 6.514, 8.226], [2.411, 8.58, 6.2], [6.914, 4.845, 7.393], [5.534, 6.694, 17.652], [8.411, 7.38, 7.932], [0.727, 9.421, 9.872], [0.255, 9.424, 12.643], [1.202, 2.642, 10.398], [0.404, 7.352, 8.329], [8.251, 6.157, 5.61], [1.647, 2.975, 7.407], [6.047, 0.08, 6.043], [3.334, 1.064, 11.365], [5.942, 1.275, 8.38], [7.324, 3.307, 11.47], [10.173, 9.781, 5.784], [5.459, 0.048, 9.303], [8.738, 3.546, 5.625], [4.102, 0.485, 10.028], [0.667, 8.96, 8.349], [6.498, 3.096, 12.852], [2.13, 0.008, 11.649], [4.328, 7.042, 15.101], [5.88, 7.048, 20.688], [2.175, 4.415, 23.269], [9.172, 4.409, 23.276], [0.423, 0.274, 22.978], [0.428, 6.999, 24.371], [7.876, 7.738, 20.732], [5.065, 0.198, 18.484], [7.426, 5.524, 22.991], [8.998, 0.04, 19.385], [7.426, 0.275, 22.985], [5.678, 5.855, 24.802], [0.408, 2.995, 22.787], [3.924, 1.746, 24.37], [1.516, 7.615, 16.557], [2.173, 0.606, 24.788], [7.641, 1.49, 18.863], [5.672, 3.043, 24.755], [9.744, 6.883, 20.835], [2.183, 8.299, 24.734], [3.942, 8.248, 22.782], [0.419, 1.747, 24.37], [0.286, 3.292, 19.45], [3.933, 7.001, 24.37], [3.384, 4.427, 16.31], [9.179, 8.296, 24.748], [5.453, 1.92, 20.549], [2.179, 5.859, 24.794], [2.167, 3.045, 24.737], [5.678, 9.66, 23.266], [0.372, 5.233, 20.326], [9.175, 0.601, 24.795], [3.928, 0.275, 22.976], [5.683, 8.297, 24.745], [5.953, 2.092, 17.838], [5.9, 8.744, 18.101], [5.678, 4.41, 23.278], [5.761, 4.326, 21.123], [4.269, 0.321, 20.356], [3.961, 5.53, 19.581], [6.08, 5.591, 19.276], [5.67, 0.6, 24.793], [7.383, 9.242, 19.49], [2.052, 4.199, 21.17], [7.422, 1.747, 24.378], [2.486, 9.396, 21.071], [9.174, 9.66, 23.268], [9.214, 9.369, 21.186], [9.181, 5.853, 24.799], [3.932, 2.996, 22.789], [6.754, 2.72, 16.189], [3.93, 5.523, 22.986], [0.589, 8.526, 20.638], [6.818, 7.82, 14.305], [4.075, 3.009, 18.403], [9.463, 0.205, 17.278], [9.166, 3.044, 24.753], [7.42, 2.994, 22.792], [2.176, 9.664, 23.262], [9.094, 1.545, 20.88], [0.425, 5.521, 22.985], [3.81, 7.56, 20.756], [10.261, 8.647, 18.818], [0.678, 2.03, 20.819], [9.02, 4.282, 21.112], [0.547, 0.302, 19.774], [3.894, 8.364, 18.919], [3.912, 3.514, 20.503], [6.829, 3.778, 18.825], [0.422, 8.246, 22.785], [7.431, 7.0, 24.377], [7.528, 2.855, 20.637], [7.432, 8.245, 22.787], [5.8, 1.104, 14.216], [7.415, 10.413, 12.81], [1.856, 6.89, 20.612], [4.326, 1.836, 16.184], [5.352, 9.482, 21.206], [0.575, 5.675, 18.41], [8.891, 5.467, 16.067], [4.727, 9.448, 13.888], [9.678, 7.071, 17.235], [7.524, 0.287, 15.437], [3.173, 6.448, 17.232], [9.7, 3.109, 17.043], [7.864, 6.522, 19.059], [1.9, 10.238, 17.33], [9.115, 9.963, 11.036], [2.744, 1.726, 20.534], [4.36, 1.218, 12.579], [6.55, 5.072, 14.937], [8.854, 8.427, 13.127], [2.658, 8.16, 12.834]]}, "structure_after_r2SCAN": {"cell_angstrom": [10.5, 10.5, 30.0], "elements": "O O O O O O Si Si Si O O O Si O Si Si Si Si O O O O O Si O O O Si O O Si O O O Si O O O Si O O Si O O O O O Si Si O Si O O O O O Si O O Si O Si O Si Si Si O O Si O O O O Hf Hf O Hf Hf O O Hf O O O Hf O O O O O O O Hf O Hf O O O O O Hf Hf O O O Hf Hf Hf O Hf O Hf O O O Hf O Hf O O O O O Hf O O O O O Hf O O Hf O Hf O O O Hf O O Hf Hf O Th O O O O O O O Th O Th Ra O Ra O O O Ra Th Ra", "tags": "11001100000011010001100001110101101101101100000100001011100001010101011112222112122221212122212121222122211211112112121221211112221211111111221211111111111111111111", "positions_angstrom": [[10.372, 6.212, 12.413], [2.552, 1.858, 16.668], [2.245, 6.961, 5.985], [9.739, 0.756, 5.198], [0.443, 1.41, 11.014], [7.031, 9.994, 9.94], [4.377, 3.445, 6.766], [8.325, 4.834, 6.547], [2.793, 5.748, 6.913], [3.972, 4.904, 6.134], [1.731, 2.239, 8.836], [9.006, 8.667, 5.526], [5.792, 7.876, 14.519], [6.037, 8.668, 15.946], [6.05, 4.673, 8.774], [8.048, 0.24, 10.942], [5.438, 9.182, 6.602], [8.047, 7.608, 6.323], [8.058, 1.578, 6.969], [2.864, 2.438, 11.135], [3.827, 7.606, 10.703], [2.16, 9.079, 7.736], [0.265, 2.458, 6.775], [9.608, 6.411, 8.558], [4.755, 3.789, 8.326], [6.765, 3.974, 10.057], [8.546, 8.102, 16.662], [0.698, 10.273, 11.216], [3.973, 8.956, 5.927], [8.759, 4.16, 11.789], [6.451, 1.424, 6.847], [8.114, 1.817, 10.62], [10.337, 8.171, 14.923], [10.213, 9.863, 7.405], [10.022, 5.089, 11.315], [0.707, 4.055, 10.744], [1.187, 9.284, 5.328], [5.67, 6.177, 9.28], [9.387, 9.202, 15.793], [9.506, 5.06, 7.659], [9.419, 5.999, 10.077], [4.048, 2.376, 16.622], [5.422, 9.258, 8.246], [1.712, 4.614, 7.385], [3.032, 2.526, 6.652], [6.487, 8.022, 6.196], [5.645, 2.652, 6.135], [4.284, 6.938, 9.418], [9.346, 2.083, 6.109], [3.34, 6.514, 8.226], [2.411, 8.58, 6.2], [6.914, 4.845, 7.393], [6.368, 6.101, 17.26], [8.411, 7.38, 7.932], [0.955, 9.428, 9.834], [0.471, 9.405, 12.617], [1.402, 2.579, 10.433], [0.404, 7.352, 8.329], [8.251, 6.157, 5.61], [1.647, 2.975, 7.407], [6.047, 0.08, 6.043], [3.555, 0.989, 11.535], [5.942, 1.275, 8.38], [7.532, 3.177, 11.296], [10.173, 9.781, 5.784], [5.652, -0.008, 9.298], [8.738, 3.546, 5.625], [4.514, 0.409, 10.325], [0.667, 8.96, 8.349], [6.755, 2.784, 12.647], [2.372, -0.099, 11.657], [4.849, 6.582, 14.842], [6.798, 6.455, 20.286], [3.112, 3.797, 22.854], [10.109, 3.791, 22.86], [1.36, -0.344, 22.562], [1.365, 6.381, 23.955], [8.793, 7.137, 20.299], [5.925, -0.409, 18.155], [8.363, 4.906, 22.575], [9.879, -0.565, 18.953], [8.363, -0.343, 22.569], [6.614, 5.237, 24.386], [1.344, 2.377, 22.371], [4.861, 1.128, 23.955], [2.292, 7.06, 16.093], [3.11, -0.012, 24.372], [8.499, 0.886, 18.49], [6.609, 2.425, 24.34], [10.674, 6.279, 20.391], [3.12, 7.681, 24.318], [4.879, 7.63, 22.367], [1.356, 1.129, 23.954], [1.164, 2.715, 19.048], [4.87, 6.383, 23.955], [4.287, 3.854, 16.0], [10.116, 7.678, 24.332], [6.33, 1.328, 20.136], [3.116, 5.241, 24.378], [3.104, 2.427, 24.321], [6.615, 9.042, 22.851], [1.318, 4.649, 19.862], [10.112, -0.017, 24.38], [4.864, -0.343, 22.56], [6.62, 7.679, 24.33], [6.745, 1.468, 17.559], [6.741, 8.141, 17.695], [6.615, 3.792, 22.863], [6.708, 3.724, 20.729], [5.125, -0.289, 20.01], [4.879, 4.96, 19.268], [6.978, 5.003, 18.86], [6.606, -0.018, 24.378], [8.278, 8.638, 19.083], [2.966, 3.636, 20.768], [8.359, 1.129, 23.962], [3.396, 8.809, 20.697], [10.111, 9.042, 22.853], [10.135, 8.766, 20.775], [10.118, 5.235, 24.384], [4.869, 2.378, 22.374], [7.47, 1.896, 15.805], [4.867, 4.905, 22.57], [1.496, 7.948, 20.188], [7.192, 7.356, 13.826], [4.9, 2.477, 18.107], [10.245, -0.363, 16.821], [10.102, 2.426, 24.338], [8.357, 2.376, 22.377], [3.113, 9.046, 22.847], [9.998, 0.928, 20.475], [1.361, 4.903, 22.569], [4.732, 6.931, 20.346], [11.101, 8.054, 18.399], [1.56, 1.426, 20.385], [9.924, 3.678, 20.706], [1.446, -0.306, 19.344], [4.728, 7.757, 18.528], [4.823, 2.927, 20.147], [7.694, 3.178, 18.407], [1.359, 7.628, 22.369], [8.367, 6.382, 23.962], [8.45, 2.26, 20.218], [8.369, 7.627, 22.372], [6.214, 0.702, 14.034], [7.504, 10.323, 12.407], [2.764, 6.311, 20.158], [4.989, 1.172, 16.018], [6.273, 8.889, 20.805], [1.583, 5.121, 17.95], [9.638, 4.854, 15.768], [5.07, 9.051, 13.678], [10.526, 6.474, 16.773], [8.495, -0.576, 14.671], [3.892, 5.88, 16.923], [10.409, 2.48, 16.579], [8.752, 5.923, 18.654], [2.789, 9.716, 16.876], [9.423, 9.926, 10.905], [3.63, 1.144, 20.199], [4.399, 1.171, 12.88], [7.208, 4.661, 14.641], [9.062, 8.368, 12.911], [2.621, 7.802, 13.03]]}, "run_times": ["melt and quench of 2 cells with the learned potential PET-MAD, 64 runs (164 atoms): 2,146 to 8,077 s each on 4 vCPUs (AMD EPYC, Intel Xeon).", "r²SCAN relaxation, 128 runs (164 atoms): 296 to 2,464 s each on 16 vCPUs (AMD EPYC, Intel Xeon).", "HSE06 single point, 4 runs (164 atoms): 992 to 1,272 s each on 16 vCPUs (Intel Xeon)."]}